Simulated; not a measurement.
{"formula": "Fe3Se8", "space_group": "R-3", "property": "relaxed structure and formation energy", "method": {"name": "r²SCAN", "program": "dft", "known_error": "On magnetic metals in our tests, it missed measured formation enthalpies by 0.08 eV per atom and volumes by 2% on average. Its competing phases and elements may have used any of our builds. Put on one zero, their energies agreed within 0.13 meV per atom in nine of ten, but about one magnetic run in fifty ended in another state."}, "notes": ["A learned potential took the relaxation's first steps, and DFT finished it. No distortion of lower symmetry was looked for, except any that an order of spins or orbitals brings, so the crystal may be unstable against one.", "The hull is built from a list of measured and predicted phases of these elements, in the same method. Most of those were relaxed by a learned potential and then loosely by DFT, which in a few left the potential's cell as it was.", "In our tests the cohesive energies of 22 transition metals missed by 0.4 eV per atom on average, and a compound carries its elements' errors in proportion.", "The states at the Fermi level are averaged over about 0.1 eV.", "A label such as Se1 counts that element's sites, in the structure's order.", "The formation energy is relative to ferromagnetic bcc Fe and trigonal Se.", "Our list of phases has no other structure of this formula, so none was compared.", "Without a U, r²SCAN can turn an insulating sulfide or selenide with moments into a metal, as r²SCAN did GaV₄S₈ in our tests, though most such metals had no gap in HSE06 either.", "r²SCAN can give a metal moments that are too large, or that the real one lacks, and can choose the wrong order."], "caution": "Some of these results are doubtful; see the notes after them.", "structure": {"cell": {"a": 8.701, "c": 10.538}, "sites": [["Fe", "9d", 0.5, 0, 0.5], ["Se", "6c", 0, 0, 0.1152], ["Se", "18f", 0.0179, 0.265, 0.3684]], "relaxed_in": "r²SCAN", "before_relaxation": {"source": "a calculated one from the Alexandria database", "space_group": "R-3", "cell": {"a": 8.349, "c": 10.009}, "sites": [["Fe", "9d", 0.5, 0, 0.5], ["Se", "6c", 0, 0, 0.1259], ["Se", "18f", 0.006, 0.2642, 0.3711]]}}, "values": {"formation_energy_eV_per_atom": -0.197, "energy_above_hull_meV_per_atom": 66, "cohesive_energy_eV_per_atom": 3.31, "band_gap_eV": 0.0, "states_at_fermi_level_per_eV_per_atom": 0.35, "unenhanced_sommerfeld_coefficient_mJ_per_K2_per_mol_of_atoms": 0.83, "density_g_per_cm3": 5.76, "volume_Å3_per_atom": 20.93, "magnetic_order": "ferrimagnetic", "kind_of_order_is_decided_in_this_method": false, "net_moment_μB_per_formula_unit": 3.03, "dimensions_of_bonding": 3, "is_polar": false, "nearest_neighbours_Å": {"Se–Se": 2.36, "Fe–Se": 2.54}, "neighbours": {"Fe": "6 Se (4 at 2.54 and 2 at 2.57 Å) [FeSe₆ octahedron, angles 86 to 94°]", "Se1": "1 Se at 2.43 Å and 3 Fe at 2.57 Å", "Se2": "1 Se at 2.36 Å and 2 Fe at 2.54 Å"}, "lowest_mixture_of_other_formulas": [{"formula": "Fe4Se5", "space_group": "P4/n", "share_of_atoms": 0.614, "formation_energy_eV_per_atom": -0.429, "structure_is_from": "our own calculations"}, {"formula": "Se", "share_of_atoms": 0.386}], "energy_above_that_mixture_meV_per_atom": 66}, "notes_on_the_results": {"notes": ["Through its 6 Se, Fe shares corners with 8 Fe (Fe–Se–Fe 116°).", "The magnetic order is undecided, since the lowest states are too close to rank with confidence.", "In its magnetic order, a distortion strains the crystal by up to 0.3% and shifts atoms by up to 0.04 Å, which is averaged out in the structure that is given. Before that averaging, 1/3 of Fe has 6 Se (2 at 2.51, 2 at 2.55 and 2 at 2.58 Å), 1/3 has 6 Se (2 at 2.55 and 4 at 2.56 Å) and 1/3 has 6 Se (2 at 2.53, 2 at 2.55 and 2 at 2.57 Å)."]}, "run_times": {"relaxation_and_ground_state": ["The learned potential PET-OMat, first guess at the structure, which DFT may not use (11 atoms): 13 s on 4 vCPUs (AMD EPYC).", "r²SCAN single point, 5 runs (11 atoms): from 12 s (196 k-points, light settings) to 44 s (54 k-points, spin-polarised) on 4 vCPUs (AMD EPYC), summing to 2.3 min.", "r²SCAN single point, 20 runs (spin-polarised): from 9 s (11 atoms, 196 k-points, light settings) to 69 s (22 atoms, 6×6×6 k-mesh) on 16 vCPUs (AMD EPYC), summing to 10 min.", "r²SCAN relaxation, 7 runs (spin-polarised): from 23 s (11 atoms, 196 k-points, 6 steps) to 1.8 min (22 atoms, 98 k-points, 6 steps) on 16 vCPUs (AMD EPYC), summing to 6.2 min.", "r²SCAN single point with band energies (11 atoms, 384 k-points, bands at 482 k-points, spin-polarised): 84 s on 16 vCPUs (AMD EPYC).", "Together these used 4.8 vCPU-hours."]}}